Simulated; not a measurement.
{"formula": "YCuSe2", "space_group": "P2/m", "property": "point defect", "of": {"defect": "Fe on Cu's site"}, "method": {"name": "HSE06 supercell at one k-point, with the atoms held where r²SCAN left them after a search in PBEsol, and corrected for its size", "program": "VASP 6.6.1, with our DFT code for the band gap and the permittivities, and pydefect 0.10.1 for the correction", "known_error": "Twelve levels of V to Ni in five semiconductors, none an oxide or halide, lay 0.2 eV too near the valence band on average and up to 0.75."}, "notes": ["Charges from +3 to −1 were calculated, in a supercell of 48 atoms whose images lie 9.5 Å apart. There, at one mean-value k-point, away from Γ, VASP relaxed 25 defect structures with PBEsol, and then, with r²SCAN, the best at each charge that the defect held. A relaxation stops, often at its first step in the second functional, once it is predicted to gain under 4 meV more in the first or 8 meV in the second, and that gain is counted. One that runs out of steps may have up to 50 meV left. The size correction (after Kumagai and Oba) uses a static permittivity of 11.6 to 17.1 by axis.", "VASP then ran HSE06 on five of the defect's structures and on the perfect cell, with the atoms held. Those are the states that were stable in r²SCAN or might become so, with any other spin that lay lowest in PBEsol but that neither of the two could hold, and the hybrid hasn't tested any other charge. The valence-band top is the perfect cell's highest level, moved by r²SCAN's step from its k-point to the true top, and the gap of 1.6 eV is HSE06's by our DFT code.", "Where Fe has a partly filled d or f shell, its levels are less sure, since its structures and spins come from semilocal functionals, and a hybrid too can misplace such a shell.", "Only the nearest neighbours are listed, so longer bonds may be left out.", "The remaining notes are on the crystal's structure and ground state.", "r²SCAN puts Cu's and Ag's filled d levels too high, so such a compound's gap is typically 0.6 to 1.1 eV too narrow, and can close."], "caution": "Some of these results are doubtful; see the notes after them.", "values": {"host_band_gap_eV": 1.61, "stable_charges": [1, 0], "transition_levels": [{"charges": "+1/0", "above_valence_band_eV": 1.03, "below_conduction_band_eV": 0.58}]}, "structure": {"cell": {"a": 6.448, "b": 4.07, "c": 7.048, "beta": 91.22}, "sites": [["Y", "1a", 0, 0, 0], ["Y", "1f", 0, 0.5, 0.5], ["Cu", "2m", 0.3663, 0, 0.3397], ["Se", "2m", 0.2532, 0, 0.6718], ["Se", "2n", 0.2557, 0.5, 0.1711]], "relaxed_in": "r²SCAN", "starting_structure": "a calculated one from the Alexandria database"}, "ground_state": {"method": "r²SCAN", "program": "our DFT code", "energy_above_hull_meV_per_atom": 7, "magnetic_order": "none"}, "notes_on_the_results": {"notes": ["As the Fermi level rises through the gap, the defect's charge goes from +1 to 0. (+1/0) lies 1.03 eV above the valence-band top and 0.58 eV below the conduction-band bottom. No negative state was found to be stable in the gap (though the crossing (0/−1) lies only 0.25 eV inside the conduction band).", "Counting from the valence-band top, the study from r²SCAN's energies, in the same gap, has (+2/+1) at 0.10 eV; (+1/0) at 0.90 eV.", "At a charge of +1, with four unpaired electrons and 92% of the atoms' spin on one Fe, it has 4 Se at 2.42 to 2.46 Å and 1 Cu at 2.87 Å, where Cu had 4 Se at 2.46 Å and 1 Cu at 2.81 Å. At a charge of 0, with three unpaired electrons and 96% of the atoms' spin on one Fe, it has 4 Se at 2.47 to 2.52 Å and 1 Cu at 2.90 Å, where Cu had 4 Se at 2.46 Å and 1 Cu at 2.81 Å.", "In HSE06 some of the charge is in a band at a charge of +3, so that state is left out.", "Another form of this crystal is 4 meV per atom lower, so this one may be unstable to a distortion that this supercell can't hold."]}, "run_times": {"this_property": ["Our DFT code, r²SCAN single point (8 atoms, 48 k-points): 9 s on 4 vCPUs (Intel Xeon).", "Our DFT code, HSE06 single point with band energies (8 atoms, 105 k-points, bands at 3 k-points): 3.4 min on 16 vCPUs (Intel Xeon).", "Our DFT code, r²SCAN single point with band energies (8 atoms, 96 k-points, bands at 4 k-points): 24 s on 4 vCPUs (Intel Xeon).", "Our DFT code, r²SCAN DFPT Γ-point phonons, permittivity and Born charges with their ground state (8 atoms, 128 k-points, 432-point k-mesh for the density and further k-points of its own for the field's response): 4.1 min on 16 vCPUs (Intel Xeon).", "pydefect, finite-size charge corrections, 30 runs: 1 to 4 s each on 4 vCPUs (AMD EPYC), summing to 70 s.", "Its runs, timed or not, include those on the perfect crystal, and the semilocal search for the defect's structures."]}}